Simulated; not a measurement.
{"formula": "La2Pd5Ge", "space_group": "I4mm", "property": "relaxed structure and formation energy", "method": {"name": "r²SCAN", "program": "dft", "known_error": "On alloys and other crystals with few anions or none in our tests, it missed measured formation enthalpies by 0.05 eV per atom and volumes by 1.5% on average. Its competing phases and elements may have used any of our builds. Put on one zero, their energies agreed within 0.13 meV per atom in nine of ten, but about one magnetic run in fifty ended in another state."}, "notes": ["A learned potential took the relaxation's first steps, and DFT finished it. No distortion of lower symmetry was looked for, except any that an order of spins or orbitals brings, so the crystal may be unstable against one.", "The hull is built from a list of measured and predicted phases of these elements, in the same method. Most of those were relaxed by a learned potential and then loosely by DFT, which in a few left the potential's cell as it was.", "In our tests the cohesive energies of 22 transition metals missed by 0.4 eV per atom on average, and a compound carries its elements' errors in proportion.", "The states at the Fermi level are averaged over about 0.1 eV.", "A label such as Pd1 counts that element's sites, in the structure's order.", "The formation energy is relative to double hcp La, fcc Pd (ferromagnetic in r²SCAN, unlike the real metal; the moments lower that metal by about 10 meV per Pd atom) and diamond Ge.", "Our list of phases has no other structure of this formula, so none was compared."], "structure": {"cell": {"a": 6.157, "c": 8.559}, "sites": [["La", "4b", 0, 0.5, 0], ["Pd", "2a", 0, 0, -0.0017], ["Pd", "8c", 0.222, 0.222, 0.7454], ["Ge", "2a", 0, 0, 0.3059]], "relaxed_in": "r²SCAN", "before_relaxation": {"source": "a calculated one from the Alexandria database", "space_group": "I4mm", "cell": {"a": 6.187, "c": 8.562}, "sites": [["La", "4b", 0, 0.5, 0], ["Pd", "2a", 0, 0, 0.005], ["Pd", "8c", 0.2237, 0.2237, 0.7451], ["Ge", "2a", 0, 0, 0.3218]]}}, "values": {"formation_energy_eV_per_atom": -0.799, "energy_above_hull_meV_per_atom": 88, "cohesive_energy_eV_per_atom": 4.83, "band_gap_eV": 0.0, "states_at_fermi_level_per_eV_per_atom": 0.14, "unenhanced_sommerfeld_coefficient_mJ_per_K2_per_mol_of_atoms": 0.32, "density_g_per_cm3": 9.03, "volume_Å3_per_atom": 20.28, "magnetic_order": "none", "dimensions_of_bonding": 3, "is_polar": true, "nearest_neighbours_Å": {"Pd–Ge": 2.48, "La–Pd": 3.03}, "neighbours": {"La": "10 Pd (4 at 3.03, 2 at 3.08 and 4 at 3.09 Å) and 2 Ge at 3.50 Å [2 more Ge at 4.04 Å]", "Pd1": "1 Ge at 2.63 Å, 8 Pd (4 at 2.90 and 4 at 3.21 Å) and 4 La at 3.08 Å", "Pd2": "1 Ge at 2.48 Å, 4 Pd (2 at 2.73, 1 at 2.90 and 1 at 3.21 Å) and 4 La (2 at 3.03 and 2 at 3.09 Å)", "Ge": "5 Pd (4 at 2.48 and 1 at 2.63 Å) and 4 La at 3.50 Å [4 more La at 4.04 Å]"}, "lowest_mixture_of_other_formulas": [{"formula": "La4Pd12Ge", "space_group": "Im-3m", "share_of_atoms": 0.773, "formation_energy_eV_per_atom": -0.857, "structure_is_by_analogy": true}, {"formula": "La3Pd4Ge4", "space_group": "Immm", "share_of_atoms": 0.125, "formation_energy_eV_per_atom": -0.966, "structure_is_from": "the Materials Project"}, {"formula": "LaPdGe", "space_group": "Pnma", "share_of_atoms": 0.102, "formation_energy_eV_per_atom": -1.019, "structure_is_by_analogy": true}], "energy_above_that_mixture_meV_per_atom": 88}, "notes_on_the_results": {"notes": ["No lower state came from starting with parallel spins.", "It has no gap, as the valence and conduction bands overlap, by at least 0.32 eV."]}, "run_times": {"relaxation_and_ground_state": ["The learned potential PET-MAD, first guess at the structure, which DFT may not use (8 atoms): 13 s on 4 vCPUs (AMD EPYC).", "r²SCAN single point, 5 runs (8 atoms): from 15 s (192 k-points, light settings) to 34 s (8×8×8 k-mesh) on 4 vCPUs (Intel Xeon), summing to 1.9 min.", "r²SCAN relaxation (8 atoms, 6×6×6 k-mesh, 6 steps): 43 s on 4 vCPUs (Intel Xeon).", "r²SCAN single point with band energies, 2 runs (8 atoms, 7×7×7 k-mesh): 9 s (bands at 145 k-points) and 17 s (bands at 425 k-points) on 16 vCPUs (AMD EPYC).", "r²SCAN single point with band energies, 2 runs (8 atoms, 7×7×7 k-mesh): 21 s (bands at 6 k-points) and 22 s (bands at 19 k-points) on 4 vCPUs (Intel Xeon).", "Together these used 21 vCPU-minutes."]}}